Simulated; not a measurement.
{"formula": "Zr3Pd2Zn7", "space_group": "R-3m", "property": "a calculation that gave no result", "of": {"calculation": "magnetocrystalline anisotropy", "settings": {"functional": "r2SCAN", "self-consistent": false}}, "method": {"name": "magnetocrystalline anisotropy, for the crystal as relaxed in r²SCAN", "program": "dft"}, "notes": ["The remaining notes are on the crystal's structure and ground state.", "r²SCAN can give a metal moments that are too large, or that the real one lacks, and can choose the wrong order."], "structure": {"cell": {"a": 5.153, "c": 25.343}, "sites": [["Zr", "3a", 0, 0, 0], ["Zr", "6c", 0, 0, 0.1451], ["Pd", "6c", 0, 0, 0.3344], ["Zn", "3b", 0, 0, 0.5], ["Zn", "18h", 0.1644, 0.8356, 0.2495]], "relaxed_in": "r²SCAN", "starting_structure": "a calculated one from the Alexandria database"}, "ground_state": {"method": "r²SCAN", "program": "dft", "energy_above_hull_meV_per_atom": 45, "magnetic_order": "ferromagnetic"}, "notes_on_the_results": {"notes": ["The anisotropy is not settled, since the spins' response to spin–orbit coupling could not be solved."]}, "run_times": {"this_calculation": ["r²SCAN single point with force-theorem magnetic anisotropy, stopped by an error (12 atoms, 196 k-points, spin-polarised): 40 s on 16 vCPUs (Intel Xeon)."]}}